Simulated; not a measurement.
{"formula": "HfB2O5", "space_group": "P2_1/c", "property": "the thermal expansion, the Grüneisen parameter, and the volume and bulk modulus when warm", "method": {"name": "quasi-harmonic phonons, starting from the crystal as relaxed in r²SCAN", "program": "The DFT code; the learned potential PET-OMAD; the learned potential PET-MAD; the learned potential PET-OMat", "settings": {"functional": "PBEsol", "axes": false}, "run_in": "PBEsol", "by_quantity": ["bulk modulus: PBEsol, Reuss's bound at 300 K, on the crystal relaxed again in that", "Grüneisen parameter: PBEsol, quasi-harmonic to first order, at 300 K, on the crystal relaxed again in that", "heat capacity: PBEsol, quasi-harmonic to first order, at constant pressure, with the electrons' part, if any, at 300 K, on the crystal relaxed again in that", "linear thermal expansion: PBEsol, quasi-harmonic to first order, at 300 K, on the crystal relaxed again in that; a mean over directions", "mean linear thermal expansion: PBEsol, quasi-harmonic to first order, on the crystal relaxed again in that; a mean over directions"], "in_general": "Phonons at a few wavevectors are calculated with the crystal pulled and pushed, after relaxing it in the chosen functional. Grüneisen's relation gives the expansion, at the volume of 0 K. Further anharmonicity and magnetic disorder are left out. For 50 simple crystals at 300 K, PBEsol and r²SCAN were typically 5–10% off measurement, and one time in ten a quarter off (Adachi, 2009; Corruccini and Gniewek, 1961; others). The DFT code gives the forces and stresses. Our own scripts take the compliance and the phonons by finite differences, and sum over the modes. Learned potentials, on structures that they relaxed, usually guide the choice of wavevectors and swelling.", "caveats": ["Learned potentials only chose its wavevectors and screened its stability.", "This first-order formula was chosen here over the full quasi-harmonic one because it matched measured expansions better, and this crystal may have been among those compared."]}, "caution": "Some of these results are doubtful; see the notes after them.", "values": {"mean_linear_thermal_expansion_at_300_K_by_PBEsol_in_10⁻⁶/K": 4.5, "mean_linear_thermal_expansion_from_300_to_1000_K_by_PBEsol_in_10⁻⁶/K": 6.3, "mean_Grüneisen_parameter_at_300_K_by_PBEsol": 1.1, "thermal_pressure_coefficient_at_300_K_by_PBEsol_in_MPa/K": 2.99, "Reuss_bulk_modulus_at_300_K_by_PBEsol_in_GPa": "220.3 (and 229.1 at 0 K without vibrations)", "heat_capacity_at_constant_pressure_at_300_K_by_PBEsol_in_J/(K·mol_of_atoms)": 14.0, "volume_at_300_K_with_vibrations_by_PBEsol_in_Å³_per_atom": "8.55 (and 8.46 without them)", "mean_linear_thermal_expansion_at_300_K_in_the_full_quasi-harmonic_approximation_by_PBEsol_in_10⁻⁶/K": 4.6, "share_of_the_positive_part_of_the_expansion_at_300_K_that_modes_with_a_negative_Grüneisen_parameter_cancel_by_PBEsol_in_%": 0}, "structure": {"cell": {"a": 4.384, "b": 6.906, "c": 8.97, "beta": 90.72}, "sites": [["Hf", "4e", 0.0012, 0.1123, 0.1707], ["B", "4e", 0.4643, 0.0869, 0.6664], ["B", "4e", 0.4727, 0.7293, 0.5764], ["O", "4e", 0.2132, 0.5903, 0.8206], ["O", "4e", 0.2315, 0.5971, 0.532], ["O", "4e", 0.3051, 0.1551, 0.8082], ["O", "4e", 0.3294, 0.6047, 0.1503], ["O", "4e", 0.3471, 0.2217, 0.5547]], "relaxed_in": "r²SCAN", "starting_structure": "a calculated one from the Materials Project"}, "notes_on_the_results": {"notes": ["Thermal expansion, quasi-harmonic to first order, in the DFT code with PBEsol, after relaxing the crystal again in that method, to 8.46 Å³ per atom. The phonons are frozen waves at one special wavevector, in a supercell of 64 atoms, with the crystal pulled and pushed by up to 0.8%. The wavevectors were chosen by the learned potentials PET-OMAD and PET-MAD, which give 5.2 and 4.6 × 10⁻⁶/K for the mean coefficient, on structures that the potentials relaxed and DFT didn't. In our tests on smaller cells such a set typically missed a denser one's mean coefficient by 1%, and one time in ten by 4%.", "At 300 K the mean linear coefficient is 4.5 × 10⁻⁶/K. The mean coefficient is 1.6 at 100 K, 3.3 at 200 K, 5.4 at 400 K, 6.0 at 500 K, 6.6 at 700 K, 7.1 at 1000 K and 7.3 at 1300 K, and averages 6.3 from 300 to 1000 K. The modes and the stiffness are kept as at 0 K, so a real crystal's coefficient usually rises further when hot.", "At 300 K the coefficient is the mean Grüneisen parameter, 1.10, times the heat capacity, 2.72 J/(K cm³), over three times the bulk modulus, 222.0 GPa by Reuss's bound, all at the volume that zero-point motion gives at 0 K. The first two multiply to the thermal pressure coefficient, by which the pressure rises at fixed volume: 2.99 MPa/K. The full quasi-harmonic approximation, which lets the crystal soften as it swells and here, as a simplification, takes each frequency as a straight line in the strain, gives 4.6 × 10⁻⁶/K, and in insulators tends to overshoot.", "The lowest third of the modes, at 238 cm⁻¹ on average and with 55% of their kinetic energy on O, have a Grüneisen parameter of 1.28, and add 2.8 × 10⁻⁶/K to the mean coefficient. For the middle third (560 cm⁻¹, 86% on O) those are 0.84 and 1.2, and for the highest (957 cm⁻¹, 54% on B) 1.04 and 0.6. In our test, a finer set of wavevectors typically moved such a parameter by under 0.1, but by up to 0.4, and a frequency by up to 6%. No mode at these wavevectors has a negative Grüneisen parameter.", "Zero-point motion changes the static crystal's volume by +0.89%, and warming to 300 K by a further +0.21%, which makes 8.55 Å³ per atom. That takes the bulk modulus from the static crystal's 229.1 GPa to 220.3. The heat capacity at 300 K is 14.0 J/(K·mol of atoms) at constant volume, and 14.0 at constant pressure.", "The calculated modes' frequencies follow, in cm⁻¹ at the volume of 0 K, with each one's Grüneisen parameter under an even pressure in brackets. At q = (0, 1/2, 0): 2 × 85 (2.47), 2 × 100 (1.29), 2 × 122 (2.15), 2 × 137 (1.36), 2 × 155 (1.52), 2 × 179 (1.23), 2 × 220 (0.86), 2 × 235 (0.66), 2 × 253 (1.06), 2 × 272 (1.67), 2 × 288 (0.64), 2 × 308 (1.20), 2 × 340 (0.89), 2 × 353 (1.02), 2 × 379 (1.20), 2 × 390 (0.94), 2 × 402 (0.78), 2 × 419 (1.19), 2 × 442 (1.46), 2 × 461 (0.88), 2 × 480 (0.85), 2 × 494 (0.73), 2 × 516 (0.70), 2 × 554 (0.73), 2 × 568 (0.75), 2 × 589 (0.68), 2 × 630 (0.69), 2 × 656 (0.97), 2 × 657 (0.57), 2 × 677 (0.67), 2 × 694 (0.75), 2 × 727 (0.61), 2 × 765 (0.93), 2 × 795 (0.85), 2 × 813 (1.15), 2 × 845 (0.95), 2 × 864 (0.90), 2 × 880 (1.25), 2 × 942 (1.28), 2 × 960 (1.14), 2 × 989 (1.20), 2 × 999 (1.01), 2 × 1020 (1.14), 2 × 1026 (1.01), 2 × 1069 (1.00), 2 × 1090 (0.98), 2 × 1109 (1.02), 2 × 1143 (0.99). Here q is in the reciprocal axes of the conventional cell.", "In DFT the crystal is stable at the wavevectors that were calculated, near the volume that zero-point motion gives it, and hasn't been tested elsewhere. It is stable throughout the zone in the learned potentials PET-OMAD, PET-MAD and PET-OMat, on structures that the potentials relaxed and DFT didn't. Left out are defects, melting and other changes of phase, and any anharmonicity beyond the modes' shift with strain."], "on_the_method": {"caveats": ["The wavevectors were chosen by the learned potentials PET-OMAD and PET-MAD, which give 5.2 and 4.6 × 10⁻⁶/K for the mean coefficient, on structures that the potentials relaxed and DFT didn't. In our tests on smaller cells such a set typically missed a denser one's mean coefficient by 1%, and one time in ten by 4%.", "For the middle third (560 cm⁻¹, 86% on O) those are 0.84 and 1.2, and for the highest (957 cm⁻¹, 54% on B) 1.04 and 0.6. In our test, a finer set of wavevectors typically moved such a parameter by under 0.1, but by up to 0.4, and a frequency by up to 6%."]}}, "run_times": {"this_calculation": ["PBEsol single point, 61 runs (32 atoms): from 7 s (36 k-points) to 50 s (90 k-points) on 4 vCPUs, summing to 34 min.", "PBEsol single point, 49 runs: from 7 s (32 atoms, 144 k-points) to 33 s (64 atoms, 16 k-points) on 16 vCPUs, summing to 13 min.", "PBEsol relaxation (32 atoms, 36 k-points, 6 steps): 14 s on 16 vCPUs (Intel Xeon).", "The learned potential PET-OMAD, relaxation, and quasi-harmonic phonons in supercells (32-atom unit cell): 2.1 min on 16 vCPUs (AMD EPYC).", "The learned potential PET-MAD, relaxation, and quasi-harmonic phonons in supercells (32-atom unit cell): 3.6 min on 16 vCPUs (AMD EPYC).", "The learned potential PET-OMat, relaxation, and quasi-harmonic phonons in supercells (32-atom unit cell): 90 s on 16 vCPUs (Intel Xeon).", "Together these used 7.9 vCPU-hours."]}}